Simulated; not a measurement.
{"formula": "TlCd(NO2)3", "space_group": "R3", "property": "infrared spectrum", "method": {"name": "r²SCAN, from the harmonic vibrations at Γ and the Born charges", "program": "dft", "known_error": "In our tests of r²SCAN on 200 measured infrared and Raman lines of 41 crystals, half of the frequencies were within 1.6% and nine in ten within 7%, soft ones worst, but no intensity was compared with a measurement."}, "notes": ["By symmetry, the optical modes are 10A + 10E, seen in both Raman and infrared spectra.", "Only a few kinds of bond are examined in naming a mode's motion, so it may also stretch others.", "The lines are at their harmonic, transverse frequencies. Stability away from Γ wasn't calculated. Intensities are areas, averaged over directions and for a mole of the formula as it's written. A relative one has the largest as 100. Brackets give the direction of the field that is absorbed. Only the main shares of the kinetic energy are given.", "The values leave out spin–orbit coupling.", "The remaining notes are on the crystal's structure and ground state.", "The gap of an oxide of Zn, Cd, In or tetravalent Sn in r²SCAN is often half the real one.", "With spin–orbit coupling a gap in r²SCAN is usually too narrow, so it needn't be nearer the real one than the gap without."], "caution": "The crystal's structure or ground state is in some doubt; see the notes after the results.", "values": {"infrared_active_lines": 20, "strongest_line_cm-1": 1284, "its_intensity_km_per_mol": 2332, "total_intensity_km_per_mol": 4403, "highest_polar_longitudinal_frequency_cm-1": 1383, "lines": [{"frequency_cm-1": 43, "symmetry": "E (⊥ c)", "relative_intensity": 2, "raman_active": true, "kinetic_energy": "Tl 54%, Cd 25%"}, {"frequency_cm-1": 45, "symmetry": "A (∥ c)", "relative_intensity": 1, "raman_active": true, "kinetic_energy": "Tl 54%, Cd 24%, O 15%"}, {"frequency_cm-1": 90, "symmetry": "E (⊥ c)", "relative_intensity": 2, "raman_active": true, "kinetic_energy": "O 74%, N 17%", "motion": "shifts NO₂ groups"}, {"frequency_cm-1": 100, "symmetry": "A (∥ c)", "relative_intensity": 0, "raman_active": true, "kinetic_energy": "O 79%, N 18%", "motion": "shifts NO₂ groups"}, {"frequency_cm-1": 116, "symmetry": "E (⊥ c)", "relative_intensity": 5, "raman_active": true, "kinetic_energy": "O 74%, Cd 17%"}, {"frequency_cm-1": 130, "symmetry": "E (⊥ c)", "relative_intensity": 2, "raman_active": true, "kinetic_energy": "O 68%, N 22%", "motion": "shifts NO₂ groups"}, {"frequency_cm-1": 132, "symmetry": "A (∥ c)", "relative_intensity": 4, "raman_active": true, "kinetic_energy": "O 43%, Cd 35%, N 23%", "motion": "shifts NO₂ groups"}, {"frequency_cm-1": 137, "symmetry": "A (∥ c)", "relative_intensity": 0, "raman_active": true, "kinetic_energy": "O 90%", "motion": "turns NO₂ groups"}, {"frequency_cm-1": 165, "symmetry": "A (∥ c)", "relative_intensity": 0, "raman_active": true, "kinetic_energy": "O 87%", "motion": "turns NO₂ groups"}, {"frequency_cm-1": 174, "symmetry": "E (⊥ c)", "relative_intensity": 2, "raman_active": true, "kinetic_energy": "O 84%", "motion": "turns NO₂ groups"}, {"frequency_cm-1": 235, "symmetry": "E (⊥ c)", "relative_intensity": 4, "raman_active": true, "kinetic_energy": "O 68%, N 21%", "motion": "shifts NO₂ groups"}, {"frequency_cm-1": 256, "symmetry": "A (∥ c)", "relative_intensity": 2, "raman_active": true, "kinetic_energy": "O 70%, N 19%", "motion": "shifts NO₂ groups"}, {"frequency_cm-1": 396, "symmetry": "A (∥ c)", "relative_intensity": 0, "raman_active": true, "kinetic_energy": "N 69%, O 31%", "motion": "turns NO₂ groups"}, {"frequency_cm-1": 402, "symmetry": "E (⊥ c)", "relative_intensity": 1, "raman_active": true, "kinetic_energy": "N 69%, O 31%", "motion": "turns NO₂ groups"}, {"frequency_cm-1": 855, "symmetry": "E (⊥ c)", "relative_intensity": 1, "raman_active": true, "kinetic_energy": "O 80%, N 20%", "motion": "bends NO₂ groups"}, {"frequency_cm-1": 857, "symmetry": "A (∥ c)", "relative_intensity": 0, "raman_active": true, "kinetic_energy": "O 80%, N 20%", "motion": "bends NO₂ groups"}, {"frequency_cm-1": 1284, "symmetry": "E (⊥ c)", "relative_intensity": 100, "raman_active": true, "kinetic_energy": "N 62%, O 38%", "motion": "stretches N–O antisymmetrically"}, {"frequency_cm-1": 1295, "symmetry": "A (∥ c)", "relative_intensity": 43, "raman_active": true, "kinetic_energy": "N 63%, O 37%", "motion": "stretches N–O antisymmetrically"}, {"frequency_cm-1": 1369, "symmetry": "E (⊥ c)", "relative_intensity": 8, "raman_active": true, "kinetic_energy": "N 54%, O 46%", "motion": "stretches N–O"}, {"frequency_cm-1": 1370, "symmetry": "A (∥ c)", "relative_intensity": 9, "raman_active": true, "kinetic_energy": "N 53%, O 47%", "motion": "stretches N–O symmetrically"}]}, "structure": {"cell": {"a": 7.615, "c": 9.151}, "sites": [["Tl", "3a", 0, 0, 0], ["Cd", "3a", 0, 0, 0.4758], ["N", "9b", 0.1699, 0.7814, 0.32], ["O", "9b", 0.0013, 0.7671, 0.2945], ["O", "9b", 0.1119, 0.3764, 0.4265]], "relaxed_in": "r²SCAN", "starting_structure": "a calculated one from the Materials Project"}, "ground_state": {"method": "r²SCAN", "program": "dft", "energy_above_hull_meV_per_atom": 106, "magnetic_order": "none"}, "notes_on_the_results": {"notes": ["The Born charges, as means over directions and each element's atoms, are 1.80 for Tl, 2.36 for Cd, 0.96 for N and −1.17 for O. A line's dipole needn't follow from the mean Born charges, since their principal values run from −0.19 to 2.96 for N and from −2.25 to −0.56 for O.", "The remaining notes are on the crystal's structure and ground state.", "Learned potentials relaxed some other structures of this formula and put them higher, and DFT didn't calculate them, so one may still be lower."]}, "run_times": {"this_property": ["r²SCAN DFPT Γ-point phonons, permittivity and Born charges with their ground state (11 atoms, 108 k-points, further k-points of its own for the field's response): 20 s on 16 vCPUs (AMD EPYC)."]}}